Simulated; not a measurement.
{"formula": "CsErGeSe3", "space_group": "P2_1/m", "property": "orbital make-up of the electronic states", "method": {"name": "r²SCAN+rVV10, with Löwdin's projections of the states", "program": "our DFT code", "known_error": "In our tests on 61 crystals, our DFT code and VASP agreed within 0.05 eV on a centre and 1 point on a share nine times in ten, but another choice of orbitals often changes a share by 10 to 60% of itself, and typically moves a centre by 0.1 eV, or by 0.3 for an early metal's d and 0.7 for a metal's p."}, "notes": ["Our DFT code projects the states on free atoms' orbitals, made orthogonal by Löwdin's method, and our own script averages over energy, so counts and shares are approximate.", "A shell's centre is the mean energy of the middle 80% of its filled states, over all its element's atoms, and its marks are the means around their 10% and 90% points. Its count includes its share of the bonds, so a formally empty shell has one too.", "Energies are from the valence-band top, and states are counted down to −17 eV. A shell may have gaps between its marks, so its centre is a mean and needn't be a level. Weight in a distant band can pull a mark far out, and the centre too.", "The shares of the highest filled and the lowest empty state are means over any states that are degenerate with them. Those within 0.3 eV can differ, since a flatter band nearby can outweigh that state.", "The rest of the states lies in shells that aren't named, such as most elements' outer s, or in no orbital, as between the atoms. Most metals' empty p shells aren't projected on, so their neighbours' counts and shares take in part of that weight.", "The empty d shell of Cs isn't projected on, so the other atoms' shares take in part of that weight.", "The d shell of Er is wide enough to take in part of the neighbours' states, so its weight in the filled states can be too high.", "These states are calculated without spin–orbit coupling, which would split Cs 5p and Se 4p.", "The remaining notes are on the crystal's structure and ground state.", "Er is calculated as trivalent, with its 4f electrons held in the core, so their moment and levels are left out. Its PAW file is pslibrary's, regenerated with an added f projector that was set by agreement with VASP.", "The gap in r²SCAN+rVV10 is typically 20 to 30% too narrow, by our tests."], "values": {"filled_shells": {"Cs 5p": {"electrons_per_atom": 6.0, "centre_eV": -8.63, "lower_mark_eV": -9.0, "upper_mark_eV": -8.2}, "Er 5d": {"electrons_per_atom": 1.8, "centre_eV": null, "lower_mark_eV": null, "upper_mark_eV": -1.5}, "Ge 4s": {"electrons_per_atom": 1.7, "centre_eV": -7.24, "lower_mark_eV": -12.0, "upper_mark_eV": -1.0}, "Ge 4p": {"electrons_per_atom": 2.2, "centre_eV": null, "lower_mark_eV": null, "upper_mark_eV": -1.2}, "Se 4p": {"electrons_per_atom": 4.7, "centre_eV": -2.22, "lower_mark_eV": -4.2, "upper_mark_eV": -1.0}}, "shares_within_0.3_eV_of_the_valence_band_top_percent": {"Se 4p": 62, "Ge 4s": 20, "Ge 4p": 10, "Er 5d": 4, "the rest": 4}, "shares_within_0.3_eV_of_the_conduction_band_bottom_percent": {"Ge 4p": 51, "Se 4p": 20, "Ge 4s": 13, "Er 5d": 2, "the rest": 14}, "shares_of_the_highest_filled_state_percent": {"Se 4p": 65, "Ge 4s": 21, "Ge 4p": 8, "Er 5d": 2, "the rest": 3}, "shares_of_the_lowest_empty_state_percent": {"Ge 4p": 52, "Se 4p": 16, "Ge 4s": 11, "Er 5d": 2, "the rest": 20}}, "structure": {"cell": {"a": 9.054, "b": 4.009, "c": 11.356, "beta": 112.92}, "sites": [["Cs", "2e", 0.2299, 0.25, 0.2759], ["Er", "2e", 0.6303, 0.25, 0.156], ["Ge", "2e", 0.1262, 0.25, 0.5578], ["Se", "2e", 0.1266, 0.25, 0.773], ["Se", "2e", 0.6029, 0.25, 0.9027], ["Se", "2e", 0.6753, 0.25, 0.4196]], "relaxed_in": "r²SCAN+rVV10", "starting_structure": "a calculated one from the Alexandria database"}, "ground_state": {"method": "r²SCAN+rVV10", "program": "our DFT code", "energy_above_hull_meV_per_atom": 18, "magnetic_order_without_4f_moments": "none"}, "notes_on_the_results": {"notes": ["Part of Er 5d lies far down, among the s bands, which pull its lower mark down to −12.1 eV, and can pull its centre too, which comes out at −3.41 eV, so neither is given as a value.", "Part of Ge 4p lies far down, among the s bands, which pull its lower mark down to −11.7 eV, and can pull its centre too, which comes out at −4.02 eV, so neither is given as a value.", "The highest energy at which Cs 5p holds most of the states is −8.18 eV, with no empty range between that and the next filled states."]}, "run_times": {"this_property": ["Our DFT code, r²SCAN+rVV10 single point with density of states (12 atoms, 54 k-points, 588-point k-mesh for the density of states): 28 s on 16 vCPUs (AMD EPYC)."]}}